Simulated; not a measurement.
{"material": "amorphous SiO₂/largely crystalline HfO₂ with an oxide layer of 50% Dy and 50% Pr", "family": "dipole layers between amorphous silica and largely crystalline hafnia", "design": {"dopant": "Pr", "codopant": "Dy", "share": 50}, "added_cations_1e14_per_cm2": {"Dy": 3.63, "Pr": 3.63}, "method": "Learned potentials made this structure. NEP89 quenched the two films, and PET-MAD relaxed them, and then, with every mass set to 25 u, melted the middle of the stack at 5000 K, held it at 3200 K for 4.5 ps, cooled it to 1400 K in 9 ps and then to 100 K, and relaxed it. r²SCAN in our DFT code at 500 eV (PAW, Γ point, dipole correction) then relaxed it for up to 12 steps, towards 0.12 eV/Å. Atoms tagged 0 stayed where the potentials put them, and those tagged 2 moved as one body. The undoped stacks' and crystalline oxides' values were calculated beforehand in our DFT code, with the same PAW files. A threshold shift is the vacuum step of a blank, which is the same stack with a layer of HfO₂, less this stack's. The learned potential is poor for open 4f shells, so it melted Y in place of Dy, and only the DFT relaxation tells the two apart. There Dy is trivalent, with its 4f electrons held in the core, so their levels are left out of the gap. The learned potential is poor for open 4f shells, so it melted La in place of Pr, and only the DFT relaxation tells the two apart. There Pr is trivalent, with its 4f electrons held in the core, so their levels are left out of the gap.", "check_against_measurements": "This method missed its check: for six elements, differences between mean shifts were 0.32 V off, where 0.25 was allowed and predicting no change gives 0.44. That supports a large change's direction, and not its size. The other quantities are unchecked. Measured with Dy alone, in other stacks: about −0.25 V from a 1 nm cap, of which an unknown share reached the interface (Van Elshocht et al., Journal of Vacuum Science and Technology B 27, 209, 2009). No measured shift was compared for Pr.", "limits": "There is no silicon channel, gate metal or fixed charge, and the layer was put at the interface by hand. The potentials have no explicit long-range electrostatics. PET-MAD's energies favour large dipoles more than r²SCAN's do, so it probably exaggerates differences between layers. The slab's free faces can set its gap. The melt's height is fixed by an assumed volume for each oxide, which the added thickness mostly repeats.", "note": "This is one small glass. Its step scatters from glass to glass by 0.6 to 1.2 V, depending on the layer, so only the mean of many is a prediction. A state's shares are as our DFT code divides it among the atoms, and another division would give other shares.", "caution": "Some of these results are doubtful; see the notes after them.", "zero_of_the_shifts": "The blank only adds HfO₂ to HfO₂, which should shift nothing, yet its vacuum step lies 0.26 ± 0.05 V from that of the stack with no layer, for an unknown cause. So the zero of these shifts is unsure by about that much, and those from the blank were mostly more negative than the measured ones.", "threshold_shift_of_all_cells_V": {"mean": -0.549, "standard_error": 0.068, "cells": 128, "mean_from_the_stack_with_no_layer": -0.284}, "r2SCAN": {"vacuum_step_hafnia_less_silica_eV": -1.517, "slab_gap_eV": 3.727, "highest_filled_state_shares": {"O": 0.94, "Si": 0.01, "Hf": 0.01, "Pr": 0.02, "Dy": 0.02}, "lowest_empty_state_shares": {"O": 0.42, "Si": 0.0, "Hf": 0.57, "Pr": 0.0, "Dy": 0.0}, "threshold_shift_V": 0.346, "largest_force_left_eV_per_angstrom": 0.082, "dopants": {"Dy": {"effective_coordination_number": 5.46, "oxygen_bond_angstrom": 2.264, "share_of_its_oxygens_on_Si": 0.5, "share_of_its_oxygens_on_Hf": 0.44}, "Pr": {"effective_coordination_number": 5.71, "oxygen_bond_angstrom": 2.441, "share_of_its_oxygens_on_Si": 0.29, "share_of_its_oxygens_on_Hf": 0.76}}, "Si_O_Si_bridges": 43, "oxygens_on_one_Si": 10, "O_O_bonds": 0}, "structure_from_the_learned_potentials": {"cell_angstrom": [10.5, 10.5, 29.0], "elements": "O O O O O Si Si O O O O O O O Si O O Si O O O Si Si Si Si O O Si O O O Si O Si O O O O O O O Si O O O Si O Si O O Si Si O O Si O Si O O Si Si O O O Si O Si O O Si O Si Hf Hf Hf Hf Hf O O O O Hf O O Hf O Hf Hf Hf O O O O Hf O Hf O O O O O O O O O O O O O O O Hf Hf O Hf O Hf O O O Hf O Hf O O O O Hf O Hf O Hf Hf Hf O O O O O O O O O Hf Pr O Pr O O O Pr O O Pr O Dy Dy O O Dy O O O Dy", "tags": "11101111001111100001111010001011000001101101100001000001001011000110000121212121212221212211122211122221221121121221221211112211111121221221221111111111111111111111", "positions_angstrom": [[5.215, 8.462, 12.746], [3.07, 8.039, 10.882], [2.095, 4.654, 10.135], [6.349, 4.383, 5.788], [6.949, 8.958, 9.351], [3.966, 7.495, 12.197], [1.979, 3.768, 11.531], [5.015, 6.253, 11.613], [3.03, 7.819, 6.14], [0.044, 4.913, 8.518], [10.286, 0.265, 10.043], [9.224, 3.115, 14.27], [8.276, 10.027, 11.59], [7.17, 4.928, 11.316], [6.116, 8.52, 14.113], [4.617, 9.996, 6.308], [5.6, 1.878, 5.794], [1.66, 4.864, 8.574], [2.139, 3.711, 7.542], [3.149, 6.989, 13.471], [7.473, 7.489, 11.435], [7.614, 3.406, 10.802], [2.582, 8.985, 9.563], [7.954, 4.515, 6.052], [6.48, 6.324, 10.882], [3.749, 8.804, 8.489], [10.024, 2.492, 7.474], [2.183, 3.877, 5.921], [6.573, 2.962, 9.698], [4.959, 3.397, 7.867], [3.622, 0.816, 12.47], [10.419, 2.741, 13.244], [3.728, 3.622, 5.491], [8.817, 10.15, 6.188], [9.662, 0.844, 5.456], [1.021, 2.878, 5.326], [1.15, 9.013, 8.487], [7.186, 2.669, 12.174], [6.366, 6.43, 9.284], [2.187, 6.271, 7.979], [1.1, 2.228, 14.207], [3.109, 1.2, 11.027], [5.723, 0.973, 8.267], [9.417, 8.402, 9.87], [2.597, 10.47, 10.122], [6.803, 7.678, 8.339], [1.872, 5.429, 5.513], [10.202, 9.527, 8.97], [5.679, 7.827, 7.17], [0.236, 9.529, 12.448], [5.149, 3.364, 6.24], [10.038, 2.383, 5.846], [9.385, 9.998, 7.689], [8.171, 4.303, 7.667], [5.798, 0.552, 6.684], [4.21, 2.044, 10.142], [9.48, 3.697, 8.416], [8.848, 3.365, 5.306], [9.719, 1.513, 12.366], [4.233, 8.568, 6.975], [8.0, 8.767, 10.588], [9.029, 3.35, 9.978], [7.244, 10.468, 6.305], [8.555, 5.945, 5.535], [9.135, 7.288, 6.255], [1.832, 2.208, 11.076], [5.298, 2.323, 9.016], [8.223, 7.359, 7.614], [0.26, 7.228, 6.432], [1.817, 6.752, 6.468], [8.934, 8.699, 5.453], [9.894, 0.088, 11.609], [0.894, 1.488, 23.258], [1.491, 4.947, 19.334], [3.488, 3.239, 22.173], [0.285, 8.919, 19.755], [8.737, 6.738, 22.15], [6.193, 5.032, 14.833], [2.372, 4.987, 21.878], [7.966, 1.323, 18.727], [7.617, 4.989, 21.865], [7.663, 6.048, 15.769], [4.859, 3.243, 23.646], [7.301, 10.233, 23.683], [6.153, 1.487, 23.269], [1.103, 7.77, 16.0], [3.489, 6.74, 22.17], [6.248, 1.38, 19.607], [8.735, 10.238, 22.149], [2.046, 3.236, 23.694], [5.197, 1.305, 17.96], [2.536, 2.751, 16.455], [3.301, 3.846, 19.745], [6.154, 4.988, 23.266], [10.104, 3.238, 23.625], [0.898, 4.986, 23.26], [1.005, 0.201, 19.469], [6.249, 9.778, 19.704], [6.114, 6.981, 19.339], [4.899, 1.495, 21.688], [4.899, 8.489, 21.686], [7.302, 6.739, 23.681], [2.044, 6.739, 23.687], [8.153, 6.897, 17.547], [7.618, 8.488, 21.862], [10.146, 1.492, 21.668], [4.177, 8.62, 17.647], [8.866, 3.318, 20.078], [10.146, 8.492, 21.67], [6.265, 3.644, 19.402], [1.73, 5.428, 17.411], [6.155, 8.486, 23.265], [10.43, 6.85, 17.364], [7.302, 3.24, 23.683], [0.898, 8.49, 23.258], [3.545, 6.688, 20.026], [3.487, 10.242, 22.169], [4.858, 10.242, 23.641], [9.756, 8.752, 18.02], [2.043, 10.239, 23.69], [4.56, 8.507, 19.592], [8.676, 6.782, 20.046], [5.249, 9.881, 16.473], [3.575, 10.168, 20.075], [10.105, 6.74, 23.624], [4.858, 6.74, 23.646], [0.934, 2.998, 19.15], [7.701, 8.362, 19.034], [5.226, 8.039, 15.411], [8.154, 4.955, 19.06], [5.275, 2.54, 14.473], [4.849, 5.139, 19.365], [8.735, 3.239, 22.15], [9.945, 1.636, 19.456], [2.37, 1.491, 21.875], [10.146, 4.987, 21.672], [0.943, 7.074, 19.256], [2.373, 8.492, 21.877], [4.896, 4.993, 21.687], [10.013, 4.999, 18.348], [10.102, 10.244, 23.623], [7.617, 1.488, 21.872], [6.272, 10.092, 14.531], [8.571, 0.343, 16.828], [10.067, 8.377, 14.259], [7.174, 9.437, 17.303], [3.286, 6.792, 15.961], [3.257, 3.912, 12.52], [4.665, 5.132, 17.415], [9.122, 10.309, 14.991], [2.736, 1.397, 18.261], [3.571, 0.222, 15.988], [7.364, 1.666, 16.065], [0.376, 3.437, 16.269], [0.528, 3.966, 12.319], [5.829, 3.341, 16.494], [3.209, 1.681, 14.424], [8.984, 9.95, 20.075], [9.624, 6.002, 15.537], [7.623, 1.373, 13.915], [7.626, 4.453, 17.131], [7.527, 7.673, 14.32], [10.204, 1.421, 17.41], [5.409, 4.094, 12.991]]}, "structure_after_r2SCAN": {"cell_angstrom": [10.5, 10.5, 29.0], "elements": "O O O O O Si Si O O O O O O O Si O O Si O O O Si Si Si Si O O Si O O O Si O Si O O O O O O O Si O O O Si O Si O O Si Si O O Si O Si O O Si Si O O O Si O Si O O Si O Si Hf Hf Hf Hf Hf O O O O Hf O O Hf O Hf Hf Hf O O O O Hf O Hf O O O O O O O O O O O O O O O Hf Hf O Hf O Hf O O O Hf O Hf O O O O Hf O Hf O Hf Hf Hf O O O O O O O O O Hf Pr O Pr O O O Pr O O Pr O Dy Dy O O Dy O O O Dy", "tags": "11101111001111100001111010001011000001101101100001000001001011000110000121212121212221212211122211122221221121121221221211112211111121221221221111111111111111111111", "positions_angstrom": [[5.134, 8.562, 12.486], [2.948, 8.051, 10.81], [2.136, 4.704, 10.111], [6.349, 4.383, 5.788], [6.959, 8.977, 9.322], [3.909, 7.533, 12.059], [1.903, 3.802, 11.462], [4.97, 6.288, 11.5], [3.03, 7.819, 6.14], [0.044, 4.913, 8.518], [10.237, 0.338, 9.947], [9.053, 3.367, 14.067], [8.287, 10.059, 11.558], [7.174, 4.979, 11.246], [6.009, 8.718, 13.857], [4.617, 9.996, 6.308], [5.6, 1.878, 5.794], [1.66, 4.864, 8.574], [2.139, 3.711, 7.542], [3.143, 7.004, 13.346], [7.459, 7.52, 11.386], [7.586, 3.458, 10.721], [2.552, 9.025, 9.514], [7.954, 4.515, 6.052], [6.466, 6.362, 10.835], [3.749, 8.804, 8.489], [10.024, 2.492, 7.474], [2.183, 3.877, 5.921], [6.612, 3.002, 9.577], [4.959, 3.397, 7.867], [3.504, 0.85, 12.422], [10.252, 2.915, 13.095], [3.728, 3.622, 5.491], [8.817, 10.15, 6.188], [9.662, 0.844, 5.456], [1.021, 2.878, 5.326], [1.15, 9.013, 8.487], [7.023, 2.727, 12.033], [6.344, 6.43, 9.244], [2.187, 6.271, 7.979], [0.906, 2.402, 14.072], [3.07, 1.242, 10.964], [5.723, 0.973, 8.267], [9.434, 8.41, 9.883], [2.609, 10.532, 10.013], [6.803, 7.678, 8.339], [1.872, 5.429, 5.513], [10.202, 9.527, 8.97], [5.679, 7.827, 7.17], [0.315, 9.763, 12.333], [5.149, 3.364, 6.24], [10.038, 2.383, 5.846], [9.385, 9.998, 7.689], [8.171, 4.303, 7.667], [5.798, 0.552, 6.684], [4.236, 2.104, 10.166], [9.48, 3.697, 8.416], [8.848, 3.365, 5.306], [9.582, 1.673, 12.216], [4.233, 8.568, 6.975], [8.004, 8.799, 10.56], [9.031, 3.366, 9.968], [7.244, 10.468, 6.305], [8.555, 5.945, 5.535], [9.135, 7.288, 6.255], [1.784, 2.255, 10.964], [5.304, 2.329, 9.007], [8.223, 7.359, 7.614], [0.26, 7.228, 6.432], [1.817, 6.752, 6.468], [8.934, 8.699, 5.453], [9.87, 0.236, 11.518], [0.733, 1.87, 22.875], [1.35, 5.316, 19.023], [3.328, 3.62, 21.79], [0.11, 9.286, 19.372], [8.576, 7.12, 21.767], [6.112, 5.226, 14.528], [2.211, 5.369, 21.495], [7.829, 1.675, 18.429], [7.456, 5.371, 21.483], [7.564, 6.245, 15.452], [4.699, 3.624, 23.264], [7.141, 10.614, 23.3], [5.993, 1.868, 22.887], [0.968, 8.08, 15.694], [3.329, 7.122, 21.788], [6.111, 1.716, 19.301], [8.574, 10.62, 21.766], [1.885, 3.618, 23.312], [5.043, 1.712, 17.673], [2.474, 3.167, 16.145], [3.166, 4.178, 19.419], [5.993, 5.37, 22.884], [9.943, 3.62, 23.242], [0.737, 5.367, 22.877], [0.843, 0.558, 19.106], [6.085, 10.127, 19.37], [5.952, 7.313, 19.018], [4.738, 1.876, 21.305], [4.738, 8.87, 21.304], [7.142, 7.12, 23.298], [1.884, 7.12, 23.304], [7.999, 7.168, 17.21], [7.457, 8.869, 21.48], [9.985, 1.873, 21.286], [4.051, 8.928, 17.292], [8.729, 3.689, 19.718], [9.986, 8.874, 21.287], [6.132, 4.016, 19.062], [1.591, 5.769, 17.106], [5.995, 8.867, 22.882], [10.291, 7.173, 17.045], [7.141, 3.621, 23.3], [0.737, 8.871, 22.875], [3.371, 7.041, 19.649], [3.326, 10.623, 21.787], [4.697, 10.623, 23.259], [9.578, 9.107, 17.625], [1.882, 10.62, 23.308], [4.393, 8.868, 19.218], [8.55, 7.147, 19.679], [5.136, 10.217, 16.119], [3.42, 10.534, 19.691], [9.944, 7.121, 23.242], [4.697, 7.122, 23.264], [0.807, 3.364, 18.755], [7.518, 8.684, 18.707], [5.126, 8.298, 15.155], [8.005, 5.308, 18.703], [5.162, 2.707, 14.306], [4.714, 5.492, 19.018], [8.574, 3.621, 21.767], [9.813, 2.029, 19.092], [2.21, 1.872, 21.492], [9.986, 5.368, 21.289], [0.782, 7.445, 18.911], [2.212, 8.874, 21.494], [4.736, 5.375, 21.304], [9.881, 5.343, 18.032], [9.941, 10.626, 23.241], [7.457, 1.869, 21.489], [6.102, 10.309, 14.194], [8.481, 0.568, 16.593], [9.927, 8.583, 14.018], [6.991, 9.723, 17.009], [3.192, 7.075, 15.737], [3.126, 3.913, 12.515], [4.564, 5.473, 17.072], [8.982, 10.528, 14.758], [2.613, 1.763, 17.941], [3.411, 0.557, 15.821], [7.162, 1.792, 15.838], [0.259, 3.797, 16.024], [0.425, 4.078, 12.14], [5.7, 3.58, 16.252], [3.046, 1.986, 14.234], [8.809, 10.28, 19.69], [9.537, 6.244, 15.235], [7.514, 1.495, 13.73], [7.549, 4.682, 16.808], [7.438, 7.924, 14.079], [10.056, 1.781, 17.064], [5.32, 4.18, 12.796]]}, "notes_on_the_results": {"known_limit": "Where our DFT code holds a lanthanide's 4f shell in the core, it uses pslibrary's PAW files with an added f projector. That projector was set by agreement with VASP, so a repeat in VASP isn't wholly independent. "}, "run_times": ["melt and quench of 2 cells with the learned potential PET-MAD, 64 runs (164 atoms): 3,172 to 6,674 s each on 4 vCPUs (AMD EPYC, Intel Xeon).", "r²SCAN relaxation in our DFT code, 128 runs (164 atoms): 151 to 1,107 s each on 16 vCPUs (AMD EPYC, Intel Xeon).", "HSE06 single point in our DFT code, 4 runs (164 atoms): 592 to 872 s each on 16 vCPUs (AMD EPYC, Intel Xeon)."]}